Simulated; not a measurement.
{"film": "amorphous Ta₂O₅", "gas": "Ne", "method": "Plane-wave PAW DFT in VASP 6.6.1, at Γ, in fixed periodic cells with one neutral molecule or atom of the gas. The learned potential PET-MAD-S 1.6, with D3, proposed the sites and paths, and chose the optimiser's steps. Any structure here was then relaxed on r²SCAN+rVV10's own forces, with a cutoff of 400 eV and VASP's standard PAW datasets for most non-metals. Those settings also gave the vibrations, and leave multiple bonds such as N₂'s about 1% too long. Energies are single points at those structures, with more accurate datasets and a cutoff of 600 eV, in r²SCAN+rVV10, rev-vdW-DF2, PBE0-D3(BJ) and r²SCAN. The last lacks long-range dispersion, and any of them may prefer another site or path than the first's. Spin is assumed to be absent. Energies have no zero-point or thermal term, unless they say so.", "cells": "The film is modelled by 6 periodic cells, with no surface, which were chosen from 8 for a low energy and a wide gap. First the learned potential PET-MAD-S 1.6 quenched them from the melt at a median of about 70 K/ps, with springs to keep hot anions from pairing. r²SCAN, in an earlier build of our DFT code, then aged each by keeping whichever of over 100 local disturbances lowered it, and r²SCAN+rVV10 relaxed it to zero stress. This case tried 5 of them, with their atoms relaxed again in VASP.", "check_against_measurements": "This case has no verdict of its own. r²SCAN+rVV10's medians, with zero-point energy, were compared with measurements by marks that were set beforehand. Plain, melt-quenched amorphous SiO₂ passes, against silica glass. For He, Ne, H₂, O₂, Ar and N₂ the barriers to diffusion are off by 0.11 eV (14%) on average, and the permeabilities, at 200 to 1,000 °C, by a factor of 5. With Kr too, the permeabilities' activation energies are off by 0.16 eV (19%). Ar's barriers are too high, and O₂'s and N₂'s too low. SiO₂ of ordinary density that was built by bond switching is too open: its permeabilities are about 30 times too high, and their activation energies just miss their mark of 25%. A looser set of four barriers to diffusion, whose real films may differ from these cells, is off by 44%, and misses its mark of 35%. He's in amorphous ZrSiO₄ is within 1%, and water's is too low by under 10% in SiO₂ and by about a quarter in porous SiCOH, but H₂'s in hydrogenated carbon is six times too high. Against membranes that probably have pores or defects, with no mark, the activation energies of He and H₂ in SiC:H are six to eight times too high, and in the most methylated SiCOH, He's is about 20% too high and CO₂'s a third of the measured one. So a deposited film may pass a gas far more easily than these cells do.", "known_errors": "These are of the barrier to permeation in r²SCAN+rVV10, with percentages of the values' mean size. A case's cells scatter by 0.42 eV (37%) on average, as a standard deviation, so a median of five is itself rough. In cells of 22 films, nearly all of light elements, eight k-points or single points in a second code (our DFT code) each moved it by under 0.01 eV (under 1%) on average. Relaxing at the final settings moved it by 0.02 eV (1%), mostly through one cell that fell by a fifth. In the learned potential, eight copies of the cell with one molecule lowered it by 0.04 eV (3%) on average, and by up to 0.12 eV, in the 20 that converged. A harder search from another seed gave the same value, to 0.03 eV, in 24 of 28 cells, a lower one in two, a higher one in one, and no path in one. ", "film_alone": {"atoms_in_a_cell": {"O": 75, "Ta": 30}, "density_g_per_cm3": 7.72, "median_gap_at_Γ_eV": {"r²SCAN+rVV10": 3.7, "rev-vdW-DF2": 3.28, "PBE0-D3(BJ)": 5.52, "r²SCAN": 3.71}}, "definitions": "A cell's path is the lowest that was found on which the gas can go on without end, in any one direction, through the periodic film. A window is a narrow place between two voids, and a top is a maximum of the energy along a path. The barrier to permeation is the highest top's energy minus the free gas's, and is negative where the whole path lies below that. The barrier to diffusion is that top's energy minus the cell's lowest site's, for a gas that has come to equilibrium among the sites. The gas has to stay whole, with no new covalent bond, though it may bind to a metal's ion, and H₂O, NH₃, HF and H₂ to any cation. Nothing here includes pinholes, cracks, grain boundaries, pores wider than a cell or transport after a reaction, any of which can carry far more in a real film. The potential searched the windows, dropping any hop in which the gas reacts, and it alone shows that a path joins up. DFT converged those of its tops that could be the highest, and their rivals, and then relaxed to both sides of the highest. A ring is a loop of the film's bonds at that top. The gas is followed in straight lines from the top to the minima on both sides, and may cross the smallest ring well before or after the top, which counts only if that ring is still whole. A larger ring is also named if one was found around the gas at the top. A top's lowest vibration is taken for the one along the path, and is left out. The gas's vibrations are harmonic, with the film held. One whose force constant is negative or under 0.05 eV/Å² is listed as soft, and is raised to that wherever it's used. The film's strain energy is that of its atoms as they stand, with the gas taken away, minus the relaxed film's. Two of the film's atoms count as bonded up to 0.33 Å beyond their covalent radii's sum, but not a metal to a metal, Si or Ge, nor two cations that only share an edge. A bond is listed as broken or made only if their distance also changes by more than 0.5 Å.", "cells_with_a_value": 5, "doubts": ["Some of these results are doubtful; see the notes after them."], "median_barrier_to_permeation_eV": {"r²SCAN+rVV10": 1.33, "rev-vdW-DF2": 1.58, "PBE0-D3(BJ)": 1.48, "r²SCAN": 1.48}, "methods_with_dispersion_agree_on_that": {"on_the_sign": true, "spread_eV": 0.25, "as_a_percent_of_r²SCAN+rVV10's": 19}, "median_barrier_to_diffusion_eV": {"r²SCAN+rVV10": 1.46, "rev-vdW-DF2": 1.58, "PBE0-D3(BJ)": 1.46, "r²SCAN": 1.46}, "r²SCAN+rVV10's_medians_with_the_gas's_zero-point_energy_eV": {"permeation": 1.37, "diffusion": 1.48}, "rough_permeability": {"about": "By transition-state theory at each cell's highest top alone: (kT/h) × (q_top/q_gas) × exp(−E/kT) × L²/(3V) ÷ RT. E is the barrier to permeation with no zero-point energy, L the path's repeat and V the cell's volume. q_top is the partition function of the gas's vibrations there, less the lowest, and q_gas the free ideal gas's in a unit volume, both from the bottoms of their wells. Every method takes r²SCAN+rVV10's vibrations. For a dilute gas, the flux through a film is this times the difference in pressure, divided by the thickness. It leaves out other paths and tops, tunnelling, the film's own motion and any change in the film on heating. It's therefore uncertain by a power of ten at best, and by many where the barrier is high, the film is cold or the cells differ.", "median_log10_of_mol_per_m_s_Pa": {"25 °C": {"r²SCAN+rVV10": -37.0, "rev-vdW-DF2": -41.2, "PBE0-D3(BJ)": -39.5, "r²SCAN": -39.4}, "200 °C": {"r²SCAN+rVV10": -28.5, "rev-vdW-DF2": -31.1, "PBE0-D3(BJ)": -30.1, "r²SCAN": -30.0}, "400 °C": {"r²SCAN+rVV10": -24.2, "rev-vdW-DF2": -26.0, "PBE0-D3(BJ)": -25.3, "r²SCAN": -25.3}}, "r²SCAN+rVV10's_in_each_cell": {"25 °C": [-37.0, -47.2, -34.1, -21.3, -41.5], "200 °C": [-28.5, -34.9, -26.7, -18.6, -31.3], "400 °C": [-24.2, -28.6, -22.9, -17.1, -26.2]}}, "by_cell": {"cell 1": {"search": "The potential tried 74 windows and relaxed 30 hops among 17 sites, in 18,963 force calls. The path repeats after 11.3 Å. DFT was run at 1 of its 4 tops, and at 5 of rival paths.", "highest_top": {"energy_above_the_free_gas_eV": {"r²SCAN+rVV10": 1.33, "rev-vdW-DF2": 1.58, "PBE0-D3(BJ)": 1.48, "r²SCAN": 1.48}, "r²SCAN+rVV10": {"it_is": "the highest of a few structures that were relaxed across the path, as no saddle converged near the proposed one", "zero-point_energy_above_the_free_gas's_eV": 0.04, "gas's_wavenumbers_per_cm": [230, 380], "nearest_contacts_Å": "Ne···O 2.23, Ne···O 2.39, Ne···O 2.40, Ne···O 2.40, Ne···O 2.49, Ne···Ta 2.59", "gas's_Bader_charge": -0.05, "from_its_centre_to_the_untouched_film's_nearest_atom_Å": 1.72, "film's_largest_move_Å": "O 0.51", "film's_strain_energy_eV": 0.5, "film's_bonds_changed": "none", "film's_atoms_within_4_Å_of_that_centre": "O -0.11 -1.58 1.56; O 0.94 2.18 -0.25; O -1.23 0.98 -1.81; O 1.42 -0.19 -1.93; O -2.41 -0.51 0.35; Ta 0.56 1.62 -1.95; O 1.93 0.48 1.70; Ta 0.68 -0.46 2.76; Ta -1.76 -2.38 0.72; O -0.73 0.76 3.05; Ta -2.98 0.31 -1.23; O -1.68 -2.54 -1.23; Ta 2.46 2.16 1.05; O 3.51 1.19 -0.35; O 0.86 -2.91 -2.19; Ta 2.20 -1.74 -2.57"}}, "barrier_to_diffusion_eV": {"r²SCAN+rVV10": 1.46, "rev-vdW-DF2": 1.58, "PBE0-D3(BJ)": 1.46, "r²SCAN": 1.46}, "the_step_across_that_top_in_r²SCAN+rVV10": {"gas's_move_Å": 4.9, "film's_largest_move_Å": 0.2, "smallest_ring_found_that_the_gas_passes_through": "Ta₅O₅", "top_above_the_minima_on_its_two_sides,_at_the_relaxations'_settings_eV": [1.25, 0.97]}}, "cell 2": {"search": "The potential tried 72 windows and relaxed 20 hops among 25 sites, in 14,965 force calls. The path repeats after 15.2 Å. DFT was run at 2 of its 6 tops, and at 1 of rival paths.", "highest_top": {"energy_above_the_free_gas_eV": {"r²SCAN+rVV10": 1.95, "rev-vdW-DF2": 2.15, "PBE0-D3(BJ)": 2.18, "r²SCAN": 2.11}, "r²SCAN+rVV10": {"it_is": "a converged saddle", "zero-point_energy_above_the_free_gas's_eV": 0.04, "gas's_wavenumbers_per_cm": [300, 400], "nearest_contacts_Å": "Ne···O 2.19, Ne···O 2.28, Ne···O 2.33, Ne···O 2.36, Ne···O 2.40, Ne···O 2.59", "gas's_Bader_charge": -0.06, "from_its_centre_to_the_untouched_film's_nearest_atom_Å": 1.79, "film's_largest_move_Å": "O 0.42", "film's_strain_energy_eV": 0.66, "film's_bonds_changed": "none", "film's_atoms_within_4_Å_of_that_centre": "O 1.68 1.38 -0.23; O -1.79 -0.60 1.27; O -1.56 1.57 -0.72; O 0.96 -2.01 0.77; O -0.85 -1.59 -1.58; O 1.89 -0.90 -1.52; Ta 0.30 2.58 -0.10; Ta 0.82 -2.38 -1.16; Ta -0.49 -1.67 2.26; Ta -2.90 -0.22 -0.23; O -0.73 2.26 1.77; O 1.11 -0.58 2.69; Ta 3.06 0.65 -1.46; Ta 2.75 -1.21 1.91; O 3.53 -0.20 0.46; O -1.49 -3.12 1.36; O 0.71 3.18 -1.82; O -3.13 -2.13 -0.83"}}, "barrier_to_diffusion_eV": {"r²SCAN+rVV10": 1.94, "rev-vdW-DF2": 2.0, "PBE0-D3(BJ)": 2.03, "r²SCAN": 1.95}, "the_step_across_that_top_in_r²SCAN+rVV10": {"gas's_move_Å": 6.2, "film's_largest_move_Å": 0.5, "smallest_ring_found_that_the_gas_passes_through": "Ta₅O₅", "top_above_the_minima_on_its_two_sides,_at_the_relaxations'_settings_eV": [1.42, 1.87]}}, "cell 3": {"search": "The potential tried 73 windows and relaxed 20 hops among 24 sites, in 13,100 force calls. The path repeats after 11.6 Å. DFT was run at 2 of its 4 tops, and at 3 of rival paths.", "highest_top": {"energy_above_the_free_gas_eV": {"r²SCAN+rVV10": 1.17, "rev-vdW-DF2": 1.44, "PBE0-D3(BJ)": 1.31, "r²SCAN": 1.31}, "r²SCAN+rVV10": {"it_is": "the highest of a few structures that were relaxed across the path, as no saddle converged near the proposed one", "zero-point_energy_above_the_free_gas's_eV": 0.04, "gas's_wavenumbers_per_cm": [230, 340], "nearest_contacts_Å": "Ne···O 2.29, Ne···O 2.34, Ne···O 2.43, Ne···O 2.55, Ne···O 2.60, Ne···O 2.67", "gas's_Bader_charge": -0.05, "from_its_centre_to_the_untouched_film's_nearest_atom_Å": 1.5, "film's_largest_move_Å": "O 0.90", "film's_strain_energy_eV": 0.53, "film's_bonds_changed": "none", "film's_atoms_within_4_Å_of_that_centre": "O -1.79 -0.82 1.18; O 0.51 1.33 -1.86; O 0.36 0.53 2.35; O 1.92 -1.31 -1.05; O 2.38 1.04 0.03; O -1.79 -0.81 -1.80; O 0.73 -2.21 1.64; Ta -0.77 0.35 -2.89; Ta 1.83 1.74 1.65; Ta 2.27 0.50 -1.92; Ta -0.62 -1.38 2.70; Ta -3.05 -0.74 -0.14; Ta 1.96 -2.60 0.25; O 0.25 2.94 1.98; O 0.40 -3.60 -0.62; O -3.48 0.99 -0.62; O 1.08 -0.25 -3.55; O -2.45 1.83 2.17; O -1.16 3.53 -1.11; Ta -0.90 1.86 3.30"}}, "barrier_to_diffusion_eV": {"r²SCAN+rVV10": 1.25, "rev-vdW-DF2": 1.39, "PBE0-D3(BJ)": 1.26, "r²SCAN": 1.26}, "the_step_across_that_top_in_r²SCAN+rVV10": {"gas's_move_Å": 3.7, "film's_largest_move_Å": 0.5, "smallest_ring_found_that_the_gas_passes_through": "Ta₅O₅", "top_above_the_minima_on_its_two_sides,_at_the_relaxations'_settings_eV": [0.88, 0.38]}}, "cell 4": {"search": "The potential tried 72 windows and relaxed 16 hops among 17 sites, in 7,174 force calls. The path repeats after 11.6 Å. DFT was run at 1 of its 4 tops, and at 0 of rival paths.", "highest_top": {"energy_above_the_free_gas_eV": {"r²SCAN+rVV10": 0.42, "rev-vdW-DF2": 0.62, "PBE0-D3(BJ)": 0.6, "r²SCAN": 0.56}, "r²SCAN+rVV10": {"it_is": "the highest of a few structures that were relaxed across the path, as no saddle converged near the proposed one", "zero-point_energy_above_the_free_gas's_eV": 0.03, "gas's_wavenumbers_per_cm": [220, 240], "nearest_contacts_Å": "Ne···O 2.48, Ne···O 2.50, Ne···O 2.64, Ne···O 2.69, Ne···O 2.72, Ne···O 2.74", "gas's_Bader_charge": -0.04, "from_its_centre_to_the_untouched_film's_nearest_atom_Å": 1.82, "film's_largest_move_Å": "O 0.68", "film's_strain_energy_eV": 0.2, "film's_bonds_changed": "none", "film's_atoms_within_4_Å_of_that_centre": "O 0.18 -1.99 1.47; O 1.26 2.14 -0.32; O -2.03 -1.53 -0.71; O -0.37 0.97 -2.48; O 1.90 0.51 1.87; O -2.53 0.88 -0.61; Ta -1.78 -0.31 -2.23; Ta -2.87 -0.58 0.85; O 2.70 0.56 -1.36; Ta 1.36 1.67 -2.25; Ta 2.76 1.44 0.56; O -2.12 0.23 2.36; Ta 1.35 -1.26 2.65; Ta -1.18 -3.26 0.43; O -0.10 -3.32 -1.14; O -0.85 -1.70 -3.01; O -2.47 -2.29 1.55; O -1.09 3.32 -1.31; O 0.39 -0.04 3.89"}}, "barrier_to_diffusion_eV": {"r²SCAN+rVV10": 0.56, "rev-vdW-DF2": 0.66, "PBE0-D3(BJ)": 0.64, "r²SCAN": 0.59}, "the_step_across_that_top_in_r²SCAN+rVV10": {"gas's_move_Å": 5.5, "film's_largest_move_Å": 0.1, "smallest_ring_found_that_the_gas_passes_through": "Ta₅O₅", "top_above_the_minima_on_its_two_sides,_at_the_relaxations'_settings_eV": [0.55, 0.43]}}, "cell 5": {"search": "The potential tried 72 windows and relaxed 14 hops among 21 sites, in 11,465 force calls. The path repeats after 11.2 Å. DFT was run at 1 of its 5 tops, and at 1 of rival paths. It found a dip beside the highest, and so searched on beyond that.", "highest_top": {"energy_above_the_free_gas_eV": {"r²SCAN+rVV10": 1.59, "rev-vdW-DF2": 1.79, "PBE0-D3(BJ)": 1.86, "r²SCAN": 1.74}, "r²SCAN+rVV10": {"it_is": "the highest of a few structures that were relaxed across the path, as no saddle converged near the proposed one", "zero-point_energy_above_the_free_gas's_eV": 0.04, "gas's_wavenumbers_per_cm": [280, 370], "nearest_contacts_Å": "Ne···O 2.24, Ne···O 2.38, Ne···O 2.38, Ne···Ta 2.39, Ne···O 2.42, Ne···O 2.44", "gas's_Bader_charge": -0.04, "from_its_centre_to_the_untouched_film's_nearest_atom_Å": 1.49, "film's_largest_move_Å": "O 0.91", "film's_strain_energy_eV": 0.88, "film's_bonds_changed": {"broken": {"Ta–O": 2}, "made": {"Ta–O": 1}}, "film's_atoms_within_4_Å_of_that_centre": "O 0.96 0.18 2.02; O 0.66 -0.23 -2.28; O -1.47 1.67 0.85; Ta 1.72 -1.29 -1.05; O -1.93 0.28 -1.43; O -0.03 -2.34 -0.71; O 2.09 -1.77 0.78; O -2.55 -0.87 1.13; Ta -0.27 1.40 2.56; Ta -0.79 0.84 -2.82; O 2.97 0.10 -1.02; Ta -3.13 0.58 0.06; O -0.10 2.54 -2.23; O 0.63 2.91 1.90; Ta 1.82 -1.52 2.66; O -1.72 0.36 3.27; O 0.34 -2.75 2.75"}}, "barrier_to_diffusion_eV": {"r²SCAN+rVV10": 1.79, "rev-vdW-DF2": 1.93, "PBE0-D3(BJ)": 1.99, "r²SCAN": 1.82}, "the_step_across_that_top_in_r²SCAN+rVV10": {"gas's_move_Å": 3.8, "film's_largest_move_Å": 0.8, "smallest_ring_found_that_the_gas_passes_through": "Ta₅O₅", "top_above_the_minima_on_its_two_sides,_at_the_relaxations'_settings_eV": [0.09, 1.5]}}}, "notes_on_the_results": {"doubts": ["In r²SCAN+rVV10 the gas stops in a dip beside cell 5's highest top, and the top beyond that dip wasn't found, so the value is only a lower bound for that path."]}, "run_times": ["r²SCAN+rVV10 relaxation and vibrations of the free gas, in VASP (1 atoms): 50 s on 16 vCPUs (AMD EPYC).", "single points in r²SCAN+rVV10, then rev-vdW-DF2, then r²SCAN, then PBE0-D3(BJ), in VASP, 16 runs (1 to 106 atoms): 209 to 5,095 s each on 16 vCPUs (AMD EPYC, Intel Xeon).", "r²SCAN+rVV10 relaxation of the film alone, in VASP, 10 runs (105 atoms): 457 to 2,772 s each on 16 vCPUs (AMD EPYC, Intel Xeon).", "the search for sites and paths with the learned potential PET-MAD-S 1.6, 5 runs (106 atoms): 902 to 2,962 s each on 16 vCPUs (AMD EPYC, Intel Xeon).", "r²SCAN+rVV10 relaxation of the gas at a site, in VASP, 15 runs (106 atoms): 189 to 1,575 s each on 16 vCPUs (AMD EPYC, Intel Xeon).", "r²SCAN+rVV10 search for the saddle at a top, in VASP, 18 runs (106 atoms): 567 to 4,182 s each on 16 vCPUs (AMD EPYC, Intel Xeon).", "r²SCAN+rVV10 relaxations from both sides of the highest top, in VASP, 5 runs (106 atoms): 2,070 to 6,286 s each on 16 vCPUs (AMD EPYC, Intel Xeon).", "single points in r²SCAN+rVV10, in VASP, 10 runs (105 atoms): 441 to 785 s each on 16 vCPUs (AMD EPYC, Intel Xeon).", "r²SCAN+rVV10 vibrations of the gas in the held film, in VASP, 10 runs (106 atoms): 492 to 1,281 s each on 16 vCPUs (AMD EPYC, Intel Xeon)."]}